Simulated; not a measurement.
{"series": "The ions of B(tBu)X2, in the gas", "what_changes": "the ligand X", "about": "These values are gathered from the members' own records, and the series may have further members that aren't given here. A pair of members is compared in the methods that have both. The methods disagree on it if two put it in opposite orders, each by more than any stated margin, and it's otherwise too close to tell if one is within that margin. Signs are counted likewise. A percentage is null where the mean size is within the margin. Agreement between methods doesn't show that they're right.", "quantities": [{"quantity": "the vertical ionisation energy, in eV", "methods_and_checks": ["Single points in PySCF, in a triple-zeta basis with diffuse functions (quadruple zeta for CCSD(T)), on ωB97X-D3(BJ) structures, with a shared spin–orbit shift and, unless the value is vertical, zero-point energy. A member may never have been made. The check that follows covers only the members that are marked as within it. On 58 measured vertical ionisation energies of main-group molecules (all closed-shell, and mostly halides, hydrides and organics), ωB97M-V is off by a mean of 0.14 eV (1.3%), which passes the limit of 3% that was set beforehand, as do its trends."], "members": [{"member": "BH2(tBu) (X = H)", "note": "It's within the check.", "ωB97M-V": 10.34, "PBE0-D3(BJ)": 10.1, "r²SCAN-D4": 9.94, "B2GP-PLYP-D3(BJ)": 10.32, "CCSD(T)": 10.47}, {"member": "BMe2(tBu) (X = Me)", "note": "It's within the check.", "ωB97M-V": 9.72, "PBE0-D3(BJ)": 9.45, "r²SCAN-D4": 9.25, "B2GP-PLYP-D3(BJ)": 9.69, "CCSD(T)": 9.85}, {"member": "B(tBu)Cl2 (X = Cl)", "note": "It's within the check.", "ωB97M-V": 10.56, "PBE0-D3(BJ)": 10.26, "r²SCAN-D4": 10.01, "B2GP-PLYP-D3(BJ)": 10.53, "CCSD(T)": 10.72}], "agreement": {"margin": 0.05, "all methods": {"on_each_member's_sign": {"agree": 3, "disagree": 0}, "on_each_pair's_order": {"agree": 3, "disagree": 0}}, "PBE0-D3(BJ) against ωB97M-V": {"on_each_member's_sign": {"agree": 3, "disagree": 0}, "on_each_pair's_order": {"agree": 3, "disagree": 0}, "mean_difference": -0.27, "mean_absolute_difference_as_percent_of_the_mean_size": 2.6, "mean_absolute_difference_in_changes_between_members_as_percent_of_their_mean_size": 7.1}, "r²SCAN-D4 against ωB97M-V": {"on_each_member's_sign": {"agree": 3, "disagree": 0}, "on_each_pair's_order": {"agree": 3, "disagree": 0}, "mean_difference": -0.473, "mean_absolute_difference_as_percent_of_the_mean_size": 4.6, "mean_absolute_difference_in_changes_between_members_as_percent_of_their_mean_size": 17.9}, "B2GP-PLYP-D3(BJ) against ωB97M-V": {"on_each_member's_sign": {"agree": 3, "disagree": 0}, "on_each_pair's_order": {"agree": 3, "disagree": 0}, "mean_difference": -0.0267, "mean_absolute_difference_as_percent_of_the_mean_size": 0.3, "mean_absolute_difference_in_changes_between_members_as_percent_of_their_mean_size": 1.2}, "CCSD(T) against ωB97M-V": {"on_each_member's_sign": {"agree": 3, "disagree": 0}, "on_each_pair's_order": {"agree": 3, "disagree": 0}, "mean_difference": 0.14, "mean_absolute_difference_as_percent_of_the_mean_size": 1.4, "mean_absolute_difference_in_changes_between_members_as_percent_of_their_mean_size": 3.6}}}, {"quantity": "the adiabatic ionisation energy, in eV", "methods_and_checks": ["Single points in PySCF, in a triple-zeta basis with diffuse functions (quadruple zeta for CCSD(T)), on ωB97X-D3(BJ) structures, with a shared spin–orbit shift and, unless the value is vertical, zero-point energy. A member may never have been made. Each ion has the lowest form that any start reached. Other isomers weren't searched for, and may lie lower. The check that follows covers only the members that are marked as within it. On 34 measured adiabatic ionisation energies of main-group molecules (mostly small hydrides, halides and alkyls, and none of Ga, In, Sn or Zn), ωB97M-V is off by a mean of 0.16 eV (1.6%), which passes the limit of 3% that was set beforehand, as do its trends."], "members": [{"member": "BH2(tBu) (X = H)", "note": "BH2(tBu)⁺ has 1 new B–C contact at a bonding distance (1.83 Å). So this value isn't comparable with an intact ion's.", "ωB97M-V": 9.11, "PBE0-D3(BJ)": 8.85, "r²SCAN-D4": 8.76, "B2GP-PLYP-D3(BJ)": 9.14, "CCSD(T)": 9.24}, {"member": "BMe2(tBu) (X = Me)", "note": "It's within the check.", "ωB97M-V": 8.7, "PBE0-D3(BJ)": 8.5, "r²SCAN-D4": 8.35, "B2GP-PLYP-D3(BJ)": 8.69, "CCSD(T)": 8.85}, {"member": "B(tBu)Cl2 (X = Cl)", "note": "It's within the check.", "ωB97M-V": 9.63, "PBE0-D3(BJ)": 9.42, "r²SCAN-D4": 9.26, "B2GP-PLYP-D3(BJ)": 9.62, "CCSD(T)": 9.77}], "agreement": {"margin": 0.05, "all methods": {"on_each_member's_sign": {"agree": 3, "disagree": 0}, "on_each_pair's_order": {"agree": 3, "disagree": 0}}, "PBE0-D3(BJ) against ωB97M-V": {"on_each_member's_sign": {"agree": 3, "disagree": 0}, "on_each_pair's_order": {"agree": 3, "disagree": 0}, "mean_difference": -0.223, "mean_absolute_difference_as_percent_of_the_mean_size": 2.4, "mean_absolute_difference_in_changes_between_members_as_percent_of_their_mean_size": 6.5}, "r²SCAN-D4 against ωB97M-V": {"on_each_member's_sign": {"agree": 3, "disagree": 0}, "on_each_pair's_order": {"agree": 3, "disagree": 0}, "mean_difference": -0.357, "mean_absolute_difference_as_percent_of_the_mean_size": 3.9, "mean_absolute_difference_in_changes_between_members_as_percent_of_their_mean_size": 2.2}, "B2GP-PLYP-D3(BJ) against ωB97M-V": {"on_each_member's_sign": {"agree": 3, "disagree": 0}, "on_each_pair's_order": {"agree": 3, "disagree": 0}, "mean_difference": 0.00333, "mean_absolute_difference_as_percent_of_the_mean_size": 0.2, "mean_absolute_difference_in_changes_between_members_as_percent_of_their_mean_size": 4.3}, "CCSD(T) against ωB97M-V": {"on_each_member's_sign": {"agree": 3, "disagree": 0}, "on_each_pair's_order": {"agree": 3, "disagree": 0}, "mean_difference": 0.14, "mean_absolute_difference_as_percent_of_the_mean_size": 1.5, "mean_absolute_difference_in_changes_between_members_as_percent_of_their_mean_size": 2.2}}}, {"quantity": "the peak of the total cross section for ionisation by electrons, in Å²", "methods_and_checks": ["The binary-encounter-Bethe (BEB) model, on PySCF's Hartree–Fock orbitals with its threshold moved to DFT's ionisation energy, or on G₀W₀'s levels from ωB97X-D3(BJ). Both have core potentials beyond Ne. On 13 measured peak cross sections of main-group molecules (etchants, CO2 and halides of Si, Ga, Ge and Sn), BEB on Hartree–Fock's levels is off by a mean of 1.54 Å² (20.6%), and it misses the limits that were set beforehand (20% in values, 50% in their differences, and 85% of those with the right sign). On those 13, BEB on G₀W₀'s levels is off by 22.7%, and misses the limits too. On 7 more (alcohols, oxides of nitrogen and C2H2), which are too few to judge, the two are off by 12.5% and 20.6%, or 16.1% and 19.5% with a rough value for SiMe4."], "members": [{"member": "BH2(tBu) (X = H)", "BEB on Hartree–Fock's levels": 13.3, "BEB on G₀W₀'s levels": 14.5}, {"member": "BMe2(tBu) (X = Me)", "BEB on Hartree–Fock's levels": 18.5, "BEB on G₀W₀'s levels": 20.5}, {"member": "B(tBu)Cl2 (X = Cl)", "BEB on Hartree–Fock's levels": 18.0, "BEB on G₀W₀'s levels": 20.1}], "agreement": {"BEB on G₀W₀'s levels against BEB on Hartree–Fock's levels": {"on_each_member's_sign": {"agree": 3, "disagree": 0}, "on_each_pair's_order": {"agree": 3, "disagree": 0}, "mean_difference": 1.77, "mean_absolute_difference_as_percent_of_the_mean_size": 10.6, "mean_absolute_difference_in_changes_between_members_as_percent_of_their_mean_size": 17.3}}}, {"quantity": "the mean static electronic polarisability, in Å³", "methods_and_checks": ["ωB97M-V without its VV10 term, in PySCF, with all electrons in x2c-TZVPPall and diffuse functions. The polarisability is the electronic part alone, from the dipole in small static fields. The check that follows covers only the members that are marked as within it. On 16 measured polarisabilities (of hydrides, halides, three metallocenes and OsO4), ωB97M-V is off by a mean of 0.31 Å³ (3.6%), which passes the limit of 6% that was set beforehand, as do its trends."], "members": [{"member": "BH2(tBu) (X = H)", "ωB97M-V": 9.92}, {"member": "BMe2(tBu) (X = Me)", "ωB97M-V": 13.4}, {"member": "B(tBu)Cl2 (X = Cl)", "ωB97M-V": 13.5}]}]}